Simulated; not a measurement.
{"formula": "ScMgAu4", "space_group": "C2/m", "property": "Bader charges", "method": {"name": "r²SCAN, with Bader's analysis of the density", "program": "our DFT code", "known_error": "In our tests on over 100 crystals, our DFT code's and VASP's mean charges of an element differed by 0.01 e in the median, and by about 0.3 e at most, in perchlorates, where our DFT code's match a calculation with all the electrons."}, "notes": ["A Bader charge is not an oxidation state: in a salt it's usually smaller, and in an alloy it also counts how the atoms share the space.", "Our own script averages the atoms' charges, and gives any maximum of the density on a bond between two like atoms of a non-metal or metalloid to those atoms.", "Electrons between the atoms, as in an electride, count as an atom's unless the density has a maximum there.", "The values leave out spin–orbit coupling."], "values": {"mean_charges_e": {"Sc": 1.71, "Mg": 1.64, "Au": -0.84}, "mean_basin_volumes_Å3": {"Sc": 10.2, "Mg": 5.6, "Au": 23.1}}, "structure": {"cell": {"a": 9.413, "b": 3.551, "c": 6.937, "beta": 111.18}, "sites": [["Sc", "2a", 0, 0, 0], ["Mg", "2c", 0, 0, 0.5], ["Au", "4i", 0.3367, 0, 0.1709], ["Au", "4i", 0.3389, 0, 0.6673]], "relaxed_in": "r²SCAN", "starting_structure": "a calculated one from the Alexandria database"}, "ground_state": {"method": "r²SCAN", "program": "our DFT code", "energy_above_hull_meV_per_atom": 13, "magnetic_order": "none"}, "run_times": {"this_property": ["Our DFT code, r²SCAN single point with Bader charges (6 atoms, 945 k-points): 44 s on 4 vCPUs (AMD EPYC)."]}}